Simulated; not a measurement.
{"formula": "LaIn3", "space_group": "P6_3/mmc", "property": "relaxed structure and formation energy", "method": {"name": "r²SCAN", "program": "dft", "known_error": "On alloys and other crystals with few anions or none in our tests, it missed measured formation enthalpies by 0.05 eV per atom and volumes by 1.5% on average. Its competing phases and elements may have used any of our builds. Put on one zero, their energies agreed within 0.13 meV per atom in nine of ten, but about one magnetic run in fifty ended in another state."}, "notes": ["A learned potential took the relaxation's first steps, and DFT finished it. No distortion of lower symmetry was looked for, except any that an order of spins or orbitals brings, so the crystal may be unstable against one.", "The hull is built from a list of measured and predicted phases of these elements, in the same method. Most of those were relaxed by a learned potential and then loosely by DFT, which in a few left the potential's cell as it was.", "The states at the Fermi level are averaged over about 0.1 eV.", "The formation energy is relative to double hcp La and tetragonal In."], "structure": {"cell": {"a": 7.032, "c": 5.066}, "sites": [["La", "2c", "1/3", "2/3", 0.25], ["In", "6h", 0.8494, 0.6988, 0.25]], "relaxed_in": "r²SCAN", "before_relaxation": {"source": "a calculated one from the Alexandria database", "space_group": "P6_3/mmc", "cell": {"a": 6.941, "c": 5.235}, "sites": [["La", "2c", "1/3", "2/3", 0.25], ["In", "6h", 0.8448, 0.6896, 0.25]]}}, "values": {"formation_energy_eV_per_atom": -0.598, "energy_above_hull_meV_per_atom": 0, "cohesive_energy_eV_per_atom": 3.38, "band_gap_eV": 0.0, "states_at_fermi_level_per_eV_per_atom": 0.33, "unenhanced_sommerfeld_coefficient_mJ_per_K2_per_mol_of_atoms": 0.77, "density_g_per_cm3": 7.4, "volume_Å3_per_atom": 27.12, "magnetic_order": "none", "dimensions_of_bonding": 3, "is_polar": false, "nearest_neighbours_Å": {"In–In": 3.13, "La–In": 3.37}, "neighbours": {"La": "12 In (6 at 3.37 and 6 at 3.52 Å) [anticuboctahedron]", "In": "6 In (4 at 3.13 and 2 at 3.18 Å) and 4 La (2 at 3.37 and 2 at 3.52 Å)"}, "lowest_mixture_of_other_formulas": [{"formula": "LaIn4", "space_group": "Imma", "share_of_atoms": 0.625, "formation_energy_eV_per_atom": -0.478, "structure_is_from": "Alexandria"}, {"formula": "LaIn2", "space_group": "Imma", "share_of_atoms": 0.375, "formation_energy_eV_per_atom": -0.67, "structure_is_from": "the Materials Project"}], "energy_above_that_mixture_meV_per_atom": -48}, "measured": ["Measured on LaIn3 (AuCu3 type, Pm-3m): Sommerfeld coefficient 1.57 mJ/(K²·mol of atoms).", "Measured on LaIn3 (Pm-3m): Sommerfeld coefficient 1.57 mJ/(K² mol of atoms).", "Measured on LaIn3 (Pm-3m): band gap 0 eV (a metal, no gap).", "Measured on LaIn3 (AuCu3 type, Pm-3m): formation enthalpy -49.94 kcal/mol, or -0.5414 eV/atom (298 K, DTA).", "Measured on LaIn3 (AuCu3 type, Pm-3m): formation enthalpy -49.94 kcal/mol (298 K, DTA)."], "notes_on_the_results": {"notes": ["Another structure of this formula, one from the Materials Project in space group Pm-3m, lies 9 meV per atom above the crystal.", "The relaxed crystal is itself among the listed phases, one built by analogy with a form of LaAl₃.", "No lower state came from starting with parallel or opposed spins."]}, "run_times": {"relaxation_and_ground_state": ["The learned potential PET-MAD, first guess at the structure, which DFT may not use (8 atoms): 12 s on 4 vCPUs (AMD EPYC).", "r²SCAN single point, 9 runs (8 atoms): from 7 s (175 k-points, light settings) to 24 s (490 k-points) on 4 vCPUs (Intel Xeon), summing to 1.9 min.", "r²SCAN single point, 3 runs (16 atoms, spin-polarised, light settings): from 5 s (100 k-points) to 7 s (144 k-points) on 16 vCPUs (AMD EPYC), summing to 18 s.", "r²SCAN relaxation (8 atoms, 216 k-points, 5 steps): 26 s on 4 vCPUs (Intel Xeon).", "r²SCAN single point with band energies (8 atoms, 288 k-points, bands at 116 k-points): 4 s on 16 vCPUs (AMD EPYC).", "Together these used 16 vCPU-minutes."]}}